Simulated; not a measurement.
{"step": "SiH2I2* → SiHI2* + H*", "covered_by": "Si*, 16 in the cell, or 13.7 a nm²", "face": "CoSi(100)", "about": "Part of a network of reactions for the thermal atomic layer deposition of CoSi on itself. The slab was cut from the crystal at rev-vdW-DF2's lattice (a = 4.419 Å), and is 7.5 Å thick, with its lowest 50% of atoms held and Co and Si outermost. In rev-vdW-DF2 it had the lowest surface energy, by only 1 to 3%, of 29 endings of 6 low-index faces that aren't polar, each in its smallest cell, at chemical potentials midway between those of the film's equilibria with its two neighbouring solids. In rev-vdW-DF2's tests of this slab with Cl, CO and an adatom, a finer k-mesh than the energies' moved an energy of adsorption by up to 0.008 eV (0.5%), a wider cell (where the site was the same) by 0.005 eV (0.3%), and more held layers by 0.01 eV (0.7%), where the percentages are of those energies' mean size. The clean slab has no moment in rev-vdW-DF2, but r²SCAN+rVV10 has a magnetic state that is 20 meV an atom lower, which isn't used.", "method": "Plane-wave PAW DFT in our DFT code. rev-vdW-DF2 made the structures and vibrations, from starts that learned potentials proposed, and r²SCAN+rVV10, optB88-vdW and RPBE are single points on those structures. optB88-vdW is close kin to rev-vdW-DF2, so their agreement shows little. RPBE has no dispersion, so it binds large fragments too weakly, to the slab and to each other. A star marks what is adsorbed. Energies are electronic, with no zero-point energy unless they say so. PET-MAD ran with D3 dispersion. The slab is Co48Si48, with its lowest 48 atoms held, in a cell of 1.17 nm² by 27.5 Å, with a dipole correction. Its k-mesh is 2×2 shifted for structures and 3×3 for energies, which are extrapolated from a Gaussian smearing of 0.2 eV. Each energy had a search for lower electronic states. rev-vdW-DF2's also tested for a magnet, and the other methods have spin only where it found one. In a bond or a structure the slab's atoms are marked (s) and the layer's (l), and z is from the slab's highest atom under the layer alone. Atoms count as bonded within 1.22 times the sum of their covalent radii plus 0.1 Å, and hollows of different stacking aren't told apart. Wavenumbers are with the slab held still, so by the reduced mass the stretch of a bond to one of its atoms is too low, by up to about half where that atom is much the lighter. The layer is held still too, so the stretch of a heavy atom's bond to one of its light atoms can be several times too low. The layer serves as the surface. Its atoms stay near their places in the lowest arrangement found in which all touch the slab, and none of the slab's moves by over about 1.8 Å. Each energy is taken against that layer alone. Whatever the equation names is added to the whole layer. Whether such a layer would form, or last at a process's temperature, isn't tested here. Each reactant and product is at its lowest found, in a cell of its own with the whole layer. But SiH2I2* was sought by landing the free molecule, so a lower form may lie behind a barrier. A path may pass through such a form, and the values still count from the given one.", "the_layer_alone_in_rev-vdW-DF2": {"copies_by_their_bonds": {"Si to 1 Co and 1 Si": 6, "Si to 2 Co and 1 Si": 3, "Si to 1 Co": 2, "Si to 2 Co and 2 Si": 2, "Si to 1 Si": 2, "Si to 2 Co and 3 Si": 1}, "contacts_of_bonding_length_between_copies": {"Si–Si": 22}}, "search": "The learned potential PET-MAD began 18 scans and 40 guesses with the bonds half made, and refined the lowest. DFT tried 3 of its lowest paths, and a lower one may exist. Moves between sites are taken to be faster than the step.", "known_errors": ["Against 15 barriers of small molecules on Ru, Rh, Ir and NiAl, derived from measurements (three are those of functionals that match molecular beams, one of them RPBE), the mean absolute error was 0.41 eV (46% of the mean size) in rev-vdW-DF2, 0.50 (55%) in r²SCAN+rVV10, 0.35 (39%) in optB88-vdW and 0.16 (18%) in RPBE. On average rev-vdW-DF2 put the 7 from the gas 0.56 eV (77%) too low, the 5 splittings on the surface 0.29 eV (31%) too low and the 3 recombinations 0.28 eV (22%) too high. In rev-vdW-DF2, 29 differences between them of over 0.2 eV (0.87 on average) were 58% off, and 86% had the right sign. So rev-vdW-DF2 missed our pass mark (0.2 eV and 25%, with differences under 50% off and 85% right in sign). RPBE met it. Trends between faces are barely tested. No measured case had a halogen, a precursor or a large ligand, or was on Mo or a silicide.", "That check is of clean faces. Among spectators only two values were checked, water's binding among O on Ru and CO's barrier to burning among O on Rh (with 0.44 of a layer, against the measured 0.5), and the mean absolute error was 0.18 eV (20% of the mean size) in rev-vdW-DF2, 0.33 (37%) in r²SCAN+rVV10, 0.18 (21%) in optB88-vdW and 0.27 (30%) in RPBE. These are too few for a pass.", "A lower arrangement may exist. A fragment that is no step's reactant has seldom had such a start.", "Of 161 random states and tops on covered faces, a search twice as long from another seed found one lower by over 0.1 eV for 29 (18%), by 1.12 eV at most, and only a higher one for 25. It found one for 1 of the 2 that had none.", "In 14 random cases with no spin in the narrower cells, VASP's r²SCAN+rVV10 gave the saddles' heights over their two ends within 0.008 eV of this program's on average (1.0% of their mean size), and 0.04 eV at worst."], "outcome": "The top is a saddle that was converged on DFT's forces, with a negative curvature along its mode. DFT relaxations from its two sides gave the structures before and after it. Those could stop at 0.05 eV/Å, so either may be a shelf and no true minimum.", "top_above_the_reactants_eV": {"covered": {"rev-vdW-DF2": 0.33, "r²SCAN+rVV10": 0.39, "optB88-vdW": 0.39, "RPBE": 0.42, "range": "0.09 eV, 24% of their mean size (0.06 eV without RPBE)"}, "clean": {"rev-vdW-DF2": 0.61, "r²SCAN+rVV10": 0.73, "optB88-vdW": 0.56, "RPBE": 0.61}}, "top_above_the_free_molecule_eV": {"covered": {"rev-vdW-DF2": -0.29, "r²SCAN+rVV10": -0.22, "optB88-vdW": -0.32, "RPBE": 0.71, "range": "1.03 eV, 268% of their mean size (0.10 eV without RPBE)", "signs": "differ, but only by RPBE's"}, "clean": {"rev-vdW-DF2": -1.89, "r²SCAN+rVV10": -2.0, "optB88-vdW": -1.84, "RPBE": -0.61}}, "top_above_the_products_eV": {"covered": {"rev-vdW-DF2": 1.36, "r²SCAN+rVV10": 1.47, "optB88-vdW": 1.47, "RPBE": 1.73, "range": "0.37 eV, 25% of their mean size (0.11 eV without RPBE)"}, "clean": {"rev-vdW-DF2": 0.84, "r²SCAN+rVV10": 1.01, "optB88-vdW": 0.65, "RPBE": 0.77}}, "reaction_energy_eV": {"covered": {"rev-vdW-DF2": -1.03, "r²SCAN+rVV10": -1.08, "optB88-vdW": -1.07, "RPBE": -1.31, "range": "0.28 eV, 25% of their mean size (0.05 eV without RPBE)", "signs": "agree"}, "clean": {"rev-vdW-DF2": -0.23, "r²SCAN+rVV10": -0.28, "optB88-vdW": -0.1, "RPBE": -0.15}}, "rise_of_the_top_from_the_clean_face_eV": {"rev-vdW-DF2": 1.61, "r²SCAN+rVV10": 1.77, "optB88-vdW": 1.52, "RPBE": 1.32, "range": "0.45 eV, 29% of their mean size (0.25 eV without RPBE)", "signs": "agree"}, "rates": {"about": "By transition-state theory, at kT/h over the highest in free energy of the top and the two sides, with no tunnelling, diffusion or count of equivalent paths. Where two fragments meet, a constant is per site, and is to be multiplied by both coverages. The adsorbate's atoms vibrate harmonically on a rigid slab, with imaginary modes and those under 50 cm⁻¹ raised to that, which understates the entropy of what is loosely bound. They leave out the layer's own vibrations and the entropy of its arrangements.", "°C": [200, 300, 400], "forward": {"rev-vdW-DF2_zero_point_change_to_the_top_eV": -0.06, "rev-vdW-DF2_prefactor_over_the_top_at_300_°C_per_s": "2.6e+12", "log10_rate_constant_per_s": {"rev-vdW-DF2": [9.5, 10.1, 10.4], "r²SCAN+rVV10": [8.9, 9.6, 10.0], "optB88-vdW": [8.9, 9.5, 10.0], "RPBE": [8.6, 9.3, 9.8], "range": [0.9, 0.8, 0.6], "range_without_RPBE": [0.6, 0.6, 0.4]}}, "backward": {"rev-vdW-DF2_zero_point_change_to_the_top_eV": -0.05, "rev-vdW-DF2_prefactor_over_the_top_at_300_°C_per_s": "9.3e+12", "log10_rate_constant_per_s": {"rev-vdW-DF2": [-1.0, 1.5, 3.2], "r²SCAN+rVV10": [-2.2, 0.5, 2.4], "optB88-vdW": [-2.1, 0.6, 2.4], "RPBE": [-4.9, -1.8, 0.5], "range": [3.9, 3.3, 2.7], "range_without_RPBE": [1.2, 1.0, 0.8]}}, "from_the_gas": {"about": "Of an ideal gas that is trapped at every collision, and then either leaves or takes this step, on 15 sites a nm².", "collisions_per_site_and_s_at_10_Pa": [4800.0, 4400.0, 4000.0], "log10_chance_per_collision": {"rev-vdW-DF2": [-1.3, -1.7, -1.9], "r²SCAN+rVV10": [-1.9, -2.2, -2.4], "optB88-vdW": [-0.9, -1.4, -1.7], "RPBE": [-11.9, -10.4, -9.4], "range": [11.0, 9.0, 7.7], "range_without_RPBE": [1.0, 0.8, 0.7]}}}, "in_rev-vdW-DF2": {"apart": {"SiH2I2*": "no bond to the slab", "H*": "H to 1 Si", "SiHI2*": "Si to 1 Si"}, "along_the_path": {"before": {"eV_against_the_top_on_the_structures_mesh": -0.3, "parting_Si2–H4_Å": 1.49, "bonded": "no bond to the slab"}, "top": {"eV_against_the_top_on_the_structures_mesh": 0.0, "parting_Si2–H4_Å": 1.58, "bonded": "Si to 1 Si"}, "after": {"eV_against_the_top_on_the_structures_mesh": -0.85, "parting_Si2–H4_Å": 2.94, "bonded": "Si to 1 Si; H to 1 Si"}}, "at_the_top": {"bonds_to_the_slab_Å": {"Si2–Si(l)": [2.91]}, "own_bonds_Å": {"I1–Si2": 2.48, "Si2–H3": 1.5, "Si2–H4": 1.58, "Si2–I5": 2.54}, "bader_charge_e": -0.23, "bader_charges_e": {"I1": -0.48, "Si2": 1.86, "H3": -0.62, "H4": -0.55, "I5": -0.43}, "work_function_eV": {"the_layer_alone": 4.54, "with_it": 4.86}, "wavenumbers_cm-1": "192i 16 25 30 42 52 80 248 333 425 521 714 897 1484 2099", "structure_Å": "I1 0.00 0.00 5.09; Si2 2.17 -1.02 4.43; H3 2.43 -1.99 5.54; H4 1.81 -2.03 3.27; I5 4.14 0.51 4.90; Si(l) 1.92 0.25 1.82"}}, "notes": ["SiH2I2* is bound differently on the clean face (I to 1 Co; Si to 1 Co and 1 Si; H to 1 Co; I to 1 Co and 1 Si), so the two faces' values are of unlike states.", "SiH2I2* is taken as it lands from the gas, with no full bond from its Si to the slab. A form with one may be much lower, and may be the one in which it lands on another face.", "On the clean face, the Si–H distance is already 2.03 Å in the minimum before the saddle, which is past what counts as a bond. ", "The two faces' tops are bound in unlike ways, so their difference includes a change of path.", "In RPBE the reactant lies above the free molecule at this structure, so barriers and rates from that state mean little there."], "doubts": ["Some of these results are doubtful; see the notes after them."], "notes_on_the_results": {"doubts": ["In rev-vdW-DF2 1 of 4 starts of SiH2I2* on the clean face didn't stay as they were. The lowest of those became SiHI2* + H*, 0.06 eV below the given state, which may be short-lived.", "On PET-MAD 35 of 112 starts of SiH2I2* on the clean face broke up, so it may split as it lands. Its state is only the lowest that stayed whole."]}, "run_times": ["a search for a fragment's layers with the learned potential PET-MAD (120 atoms): 4,148 s on 16 vCPUs (AMD EPYC).", "anneals by molecular dynamics, and relaxations with a learned potential, and not DFT (112 atoms): 157 s on one shared H100.", "relaxations with a learned potential, and not DFT (112 atoms): 2 s on one shared H100.", "rev-vdW-DF2 relaxation of a slab in our DFT code, 4 runs (112 atoms): 84 to 104 s each on 16 vCPUs (AMD EPYC).", "rev-vdW-DF2 single point on a slab in our DFT code, with a search for lower electronic states, 4 runs (112 to 117 atoms): 28 to 774 s each on 16 vCPUs (AMD EPYC, Intel Xeon).", "a search for a fragment's poses with the learned potential PET-MAD (117 atoms): 1,140 s on 16 vCPUs (Intel Xeon).", "a search for a step's saddles with the learned potential PET-MAD (117 atoms): 2,393 s on 16 vCPUs (AMD EPYC).", "rev-vdW-DF2 search for a saddle and its ends in our DFT code, with the learned potential PET-MAD choosing the steps (117 atoms): 894 s on 16 vCPUs (AMD EPYC).", "r²SCAN+rVV10 single point on a slab in our DFT code, with a search for lower electronic states, 2 runs (112 to 117 atoms): 271 to 412 s each on 16 vCPUs (AMD EPYC, Intel Xeon).", "optB88-vdW single point on a slab in our DFT code, with a search for lower electronic states, 2 runs (112 to 117 atoms): 52 to 75 s each on 16 vCPUs (AMD EPYC, Intel Xeon).", "RPBE single point on a slab in our DFT code, with a search for lower electronic states, 2 runs (112 to 117 atoms): 97 to 113 s each on 16 vCPUs (AMD EPYC, Intel Xeon).", "rev-vdW-DF2 force constants of an adsorbate by finite differences in our DFT code (117 atoms): 777 s on 16 vCPUs (AMD EPYC)."]}